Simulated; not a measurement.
{"material": "rutile TiO₂ with 2 Al for Ti and 1 O vacancy in 8 formula units, in the lowest arrangement found, as a (110) film strained 50% of the way to the lattice of MoO₂", "wanted": "its permittivity, soft modes and gap, as a capacitor's dielectric", "series": ["rutile TiO₂ with n times 2 Al for Ti and 1 O vacancy, in the lowest arrangement found, as a (110) film strained 50% of the way to the lattice of MoO₂: the share changes", "rutile TiO₂ with 2 Al for Ti and 1 O vacancy in 8 formula units, in the lowest arrangement found, as a (110) film strained 50% of the way to the lattice of an electrode: the electrode changes", "rutile TiO₂ with 2 Al for Ti and 1 O vacancy in 8 formula units, in the lowest arrangement found, as a (hkl) film strained 50% of the way to the lattice of MoO₂: the film's plane changes", "rutile TiO₂ with 2 Al for Ti and 1 O vacancy in 8 formula units, in the lowest arrangement found, as a (110) film strained towards the lattice of MoO₂: the share of the misfit changes"], "method": "Plane-wave PAW DFT in VASP 6.6.1 (a patched build, r10), at 0 K and without spin, in a neutral periodic cell, Ti₆Al₂O₁₅. It has a cutoff of 600 eV, mostly the GW potentials, a correction for Pulay stress, and 16 k-points, moved a quarter of a step off Γ. The learned potential PET-MAD relaxed all 16 distinct arrangements of the added and missing atoms, and the film keeps the stress-free cell's. It then searched for distortions from 33 shaken starts, and PBEsol relaxed its lowest minimum. The arrangements had two searches, of which the second and longer favoured symmetric ones, and replaced the first only if PBEsol put it 3 meV per formula unit lower. As the cell repeats, its added Al atoms form endless sheets of sites under 4.7 Å apart. Each functional relaxed the atoms and the lattice itself, and went on downhill wherever a vibration at Γ was unstable, alone or with a strain, whose stiffness was taken from the learned potential. So only distortions with this cell's period were tried. The film is a bulk cell with no surfaces, which can stretch and shear out of its plane. Its strain is counted from the stress-free cell's lattice in the same functional, with the shear that its dopants' order gives it, and is positive in tension. The electrode gives only its lattice, which is relaxed in that functional without spin, in a cell that lets its Mo atoms pair. The misfit is between the two crystals' lattices, each averaged to its ideal phase's symmetry. Force constants are by central differences: along all 66 directions in PBEsol, and along the soft and polar ones (10 in r²SCAN+rVV10 and 12 in the LDA) in the others, with PBEsol's between the rest. Optical permittivities and Born charges are by perturbation theory, which VASP doesn't have for meta-GGAs. So each permittivity that is labelled r²SCAN+rVV10 has that functional's structure and forces, but PBEsol's optical part and Born charges on that structure. For fields of 1 MV/cm, the atoms are relaxed at fixed strain under the field's forces on their zero-field Born charges, with the symmetry that the field leaves. Gaps are on a finer mesh through Γ. A hybrid's is for the r²SCAN+rVV10 structure, as PBEsol's gap there plus the hybrid's change from it on a coarse mesh. The dielectric-dependent hybrid is PBE0 with its share of exact exchange set to 1 over PBEsol's mean optical permittivity there.", "definitions": "Permittivities are relative and at fixed strain, for one domain with classical ions at 0 K, and have no part from moving walls, hopping defects or carriers. a, b and c are the conventional axes of the ideal rutile structure, as this cell deforms them. Where it shears them, values along a, b and c are along the three perpendicular directions that lie nearest to them. A mean is a third of the trace. A numerical range is for every force constant being 0.1 eV/Å² stiffer or softer, and a permittivity is given as over a value where a direction that carries a dipole is too flat to resolve. The permittivity between two fields is the change in electric displacement over the change in field, each applied to the relaxed cell. An axis's soft mode is the lowest transverse vibration that gives at least a tenth of the ions' permittivity along it, or else the one that gives most. Where several give about a tenth, a slight change in the forces can change which that is. Even with no strain, a film's plane can split equal vibrations, and so their share. A negative frequency is an imaginary one. A polar distortion is one that allows a polarisation which the ions on their ideal sites wouldn't, and may be only a dopant's off-centring. Shifts are from the nearest ideal sites, less the anions' mean shift. Their polarisation has no part from the electrons, and includes that of the atoms that move around a dopant or vacancy, which isn't ferroelectricity. Space groups hold within 0.012 Å, and coordinations are Hoppe's effective ones. A cell's framework is the bonds of the cations on Ti's sites, up to 1.3 times each one's mean length. The cell counts as its phase while it keeps most of the ideal framework's bonds, gains few others, and keeps roughly its shape, so it may be tilted, distorted, or rebuilt around a dopant.", "known_errors": ["Against measurements, where the first method is judged by marks that were set beforehand. In these checks alone, a cell with any polar distortion counts as having a 1/ε of 0, since none of the measured crystals is ferroelectric.", "1/ε of rutile, anatase, SnO₂ and GeO₂ at room temperature, in r²SCAN+rVV10, PBEsol and the LDA: 7 values are off by a mean 27%, 31% and 21%, or with signs −23%, −31% and −19% (mark 20%). That misses.", "1/ε of rutile, titanates and BaZrO₃ under 50 K, in r²SCAN+rVV10, PBEsol and the LDA: 6 values are off by a mean 32%, 49% and 31%, or with signs −27%, −49% and −2.7% (mark 20%). That misses.", "1/ε between undoped oxides or their axes, in r²SCAN+rVV10, PBEsol and the LDA: 20 changes are off by 23%, 24% and 26% of their mean size (mark 50%); the sign is right in 20, 20 and 20 of 20 (mark 80%). That passes. Scored again afterwards, with each polar cell's own permittivity: 20 changes are off by 24%, 26% and 26% of their mean size; the sign is right in 20, 19 and 20 of 20.", "1/ε with doping or alloying, in rutile, perovskites and MgO, where Al in rutile has only a sign, in r²SCAN+rVV10, PBEsol and the LDA: 7 changes are off by 132%, 122% and 136% of their mean size (mark 50%); the sign is right in 8, 5 and 7 of 10 (mark 80%). That misses. Scored again afterwards, with each polar cell's own permittivity: 7 changes are off by 62%, 72% and 63% of their mean size; the sign is right in 8, 6 and 7 of 10.", "Anatase's soft mode under strain, with no measurement on strained rutile, in r²SCAN+rVV10, PBEsol and the LDA: 3 changes are off by 113%, 121% and 62% of their mean size (mark 50%); the sign is right in 3, 3 and 3 of 3 (mark 100%). That misses.", "SrTiO₃'s permittivity between ±1 MV/cm at room temperature, from a fit that is probably extrapolated, and which of two directions in rutile a field lowers more, in r²SCAN+rVV10, PBEsol and the LDA: 1 value is off by 39%, 54% and 17%, or with signs 39%, 54% and 17% (mark 30%); the sign is right in 1, 1 and 1 of 1 (mark 100%). That misses.", "Undoped oxides' soft modes at room temperature, in r²SCAN+rVV10, PBEsol and the LDA: 11 values are off by a mean 17%, 27% and 15%, or with signs −14%, −27% and −9% (mark 15%). That misses.", "Lattice constants from rutile to RuO₂, IrO₂ and SnO₂, in r²SCAN+rVV10, PBEsol and the LDA: 6 changes are off by 10%, 17% and 16% of their mean size (mark 20%); the sign is right in 6, 6 and 6 of 6 (mark 100%). That passes.", "Undoped oxides' lattice constants at room temperature, in r²SCAN+rVV10, PBEsol and the LDA: 12 values are off by a mean 0.2%, 0.3% and 1.2%, or with signs −0.2%, −0.3% and −1.2% (mark 0.5%). That passes.", "Undoped oxides' optical permittivity, which for the first method is PBEsol's on its structure, in r²SCAN+rVV10, PBEsol and the LDA: 7 values are off by a mean 15%, 16% and 15%, or with signs 15%, 16% and 15% (mark 10%). That misses.", "Undoped oxides' gaps, mostly optical ones, in HSE06, the dielectric-dependent hybrid, r²SCAN+rVV10, PBEsol and the LDA: 18 values are off by a mean 8%, 6%, 29%, 42% and 40%, or with signs −2.6%, 3.0%, −29%, −42% and −40% (mark 10%); 11 changes are off by 38%, 20%, 38%, 48% and 43% of their mean size (mark 50%); the sign is right in 10, 11, 10, 9 and 10 of 11 (mark 80%). That passes.", "Undoped rutile TiO₂ is much too soft here. Its permittivity in r²SCAN+rVV10 is about 270 along a and 440 along c, against a measured 90 and 167 at room temperature, and 115 and 251 at 4 K (Samara and Peercy). So it probably turns polar too readily with strain or dopants. In PBEsol even the stress-free crystal distorts, by its vibration at (½, ½, ¼), which the real one doesn't.", "A ferroelectric cell's permittivity is that of one frozen domain. So a dopant or strain that makes it more polar can lower it here, and yet raise it at room temperature, by bringing the Curie point nearer. No such permittivity has a check against measurements.", "A finer k-mesh moved a soft mode's force constant by up to 0.1 eV/Å² in rutile, anatase and SrTiO₃, which is about 3% of a permittivity of 100, and 30% of one of 1,000. Equivalent axes can differ by as much. Four cases were repeated whole on finer meshes, which moved their gaps by under 1%.", "In the first 63 repeats in Quantum ESPRESSO, with other potentials, PBEsol's 1/ε differed by a median 3%. Soft crystals differed more: KTaO₃'s permittivity was about 330 here and 2,500 there, and BaO's 109 and 75.", "A doped cell is one arrangement, and not an average over them. So the arrangement, and the cell's shape, can decide the sign of a change, and of a trend with the share.", "The learned potential slightly favours polar forms. Of the first 135 cells that were searched again from another seed, two ended lower, by 1 and 4 meV per formula unit. "], "doubts": ["Some of these results are doubtful; see the notes after them."], "static_permittivity_normal_to_the_film": {"r²SCAN+rVV10": 38.5, "PBEsol": 33.5, "LDA": 51.8}, "static_permittivity_along_a_b_c": {"r²SCAN+rVV10": [43.1, 43.1, 95.8], "PBEsol": [40.6, 40.6, 113], "LDA": [47.5, 47.5, 102]}, "mean_static_permittivity": {"r²SCAN+rVV10": 60.7, "PBEsol": 64.7, "LDA": 65.8}, "principal_static_permittivities": {"r²SCAN+rVV10": [38.3, 47.7, 96.0], "PBEsol": [33.2, 47.7, 113], "LDA": [43.1, 51.7, 102]}, "optical_permittivity_along_a_b_c": {"PBEsol on the r²SCAN+rVV10 structure": [5.54, 5.54, 6.6], "PBEsol": [5.47, 5.47, 6.54], "LDA": [5.62, 5.62, 6.65]}, "normal to the film": {"static_permittivity's_numerical_range": {"r²SCAN+rVV10": [37.7, 39.3], "PBEsol": [33.0, 34.0], "LDA": [50.2, 53.5]}, "permittivity_between_fields_of_±1_MV_per_cm": {"r²SCAN+rVV10": 42.2, "PBEsol": 34.8, "LDA": 132}, "polarisation_gained_in_each_field_uC_per_cm2": {"r²SCAN+rVV10": [4.34, 2.96], "PBEsol": [3.35, 2.64], "LDA": [19.42, 3.69]}, "energy_stored_in_each_field_J_per_cm3": {"r²SCAN+rVV10": [2.4, 1.42], "PBEsol": [1.77, 1.28], "LDA": [12.23, 1.73]}}, "soft_mode_along_a_b_c_per_cm": {"r²SCAN+rVV10": [219, 219, 116], "PBEsol": [216, 216, 113], "LDA": [104, 104, 104]}, "its_share_of_the_ions'_permittivity": {"r²SCAN+rVV10": [0.32, 0.32, 0.31], "PBEsol": [0.17, 0.17, 0.63], "LDA": [0.23, 0.23, 0.13]}, "the_cell's_lowest_and_highest_optical_vibration_per_cm": {"PBEsol": [64, 861]}, "gap_eV": {"r²SCAN+rVV10": 2.56, "PBEsol": 2.17, "LDA": 2.12, "HSE06": 3.77, "dielectric-dependent hybrid": 3.75}, "dielectric-dependent_hybrid's_share_of_exact_exchange": 0.17, "space_group": {"r²SCAN+rVV10": "Cm, whose arrangement is itself polar", "PBEsol": "Cm, whose arrangement is itself polar", "LDA": "Cm, whose arrangement is itself polar"}, "a_b_c_A": {"r²SCAN+rVV10": [4.626, 4.626, 2.868], "PBEsol": [4.638, 4.638, 2.861], "LDA": [4.595, 4.595, 2.843]}, "angles_deg": {"r²SCAN+rVV10": [89.5, 89.5, 89.9], "PBEsol": [89.5, 89.5, 89.5], "LDA": [89.6, 89.6, 89.9]}, "volume_per_formula_unit_A3": {"r²SCAN+rVV10": 30.69, "PBEsol": 30.77, "LDA": 30.01}, "mean_polar_shift_of_Ti_along_a_b_c_A": {"r²SCAN+rVV10": [-0.026, -0.026, 0.035], "PBEsol": [-0.033, -0.033, 0.039], "LDA": [-0.018, -0.018, 0.035]}, "polarisation_of_the_ions'_shifts_by_formal_charges_uC_per_cm2": {"r²SCAN+rVV10": 9.1, "PBEsol": 10.7, "LDA": 7.6}, "as_a_film": {"normal_along_a_b_c": [0.71, 0.71, -0.01], "electrode's_a_c_A": {"r²SCAN+rVV10": [4.848, 2.781], "PBEsol": [4.846, 2.773], "LDA": [4.814, 2.758]}, "strain_of_a_c_that_sets_the_plane_percent": {"r²SCAN+rVV10": [3.47, -2.93], "PBEsol": [3.27, -2.96], "LDA": [3.45, -2.89]}, "mean_stress_in_the_plane_GPa": {"r²SCAN+rVV10": 0.9, "PBEsol": 0.3, "LDA": 1.1}, "energy_over_the_stress-free_cell_meV_per_formula_unit": {"r²SCAN+rVV10": 51.9, "PBEsol": 45.6, "LDA": 49.8}}, "what_explains_them_in_r²SCAN+rVV10": {"by_element": {"Al": {"mean_bond_A": 1.869, "shortest_bond_A": 1.767, "coordination": 5.2, "largest_shift_A": 0.27, "mean_PBEsol_born_charge_along_a_b_c_e": [3.41, 3.41, 3.53]}, "Ti": {"mean_bond_A": 1.929, "shortest_bond_A": 1.738, "coordination": 5.4, "largest_shift_A": 0.43, "mean_PBEsol_born_charge_along_a_b_c_e": [5.15, 5.15, 6.51]}, "O": {"largest_shift_A": 0.29, "mean_PBEsol_born_charge_along_a_b_c_e": [-2.51, -2.51, -3.08]}}, "framework's_bonds": {"ideal": 45, "lost": 0, "new": 0}, "cations_on_the_sites_beside_each_anion_vacancy": ["Al Ti Ti"], "valence_edge": {"over_the_mean_potential_at_the_oxygen_cores_eV": 122.61, "elements'_shares": {"O": 0.96}}, "conduction_edge": {"over_the_mean_potential_at_the_oxygen_cores_eV": 125.17, "elements'_shares": {"Ti": 0.88, "O": 0.1}}}, "changes": {"from": "rutile TiO₂ with 2 Al for Ti and 1 O vacancy in 8 formula units, in the lowest arrangement found, as a (110) film at 0% biaxial strain", "1000 over the static permittivity normal to the film": {"r²SCAN+rVV10": -6.6, "PBEsol": -4.8, "LDA": -9.4, "methods_agree_on_the_sign": "yes"}, "1000 over the mean static permittivity": {"r²SCAN+rVV10": -7.3, "PBEsol": -6.5, "LDA": -7.9, "methods_agree_on_the_sign": "yes"}, "the permittivity between fields of ±1 MV/cm normal to the film": {"r²SCAN+rVV10": 11.0, "PBEsol": 5.9, "LDA": 96.2, "methods_agree_on_the_sign": "yes"}, "the gap, in eV": {"r²SCAN+rVV10": -0.01, "PBEsol": 0.0, "LDA": -0.02, "HSE06": -0.03, "dielectric-dependent hybrid": -0.03, "methods_agree_on_the_sign": "too close to tell"}}, "r²SCAN+rVV10_structure": {"cell_A": [[4.632, 4.632, 0.045], [4.621, -4.621, 0.0], [-4.648, -0.027, -5.757]], "fractional_positions": {"Al": "0.3706 0.8681 0.7361; 0.8745 0.3947 0.7894", "Ti": "0.1128 0.6312 0.2624; 0.3210 0.2526 0.5052; 0.5859 0.1036 0.2073; 0.9807 0.9983 0.9967; 0.7414 0.7515 0.5031; 0.4721 0.4960 0.9920", "O": "0.3699 0.1752 0.7390; 0.3699 0.5638 0.7390; 0.0573 0.7527 0.5054; 0.4494 0.7520 0.5039; 0.1320 0.3205 0.2607; 0.1320 0.9403 0.2607; 0.1878 0.4971 0.9943; 0.8792 0.0794 0.7553; 0.8792 0.6759 0.7553; 0.6062 0.2555 0.5111; 0.6260 0.4244 0.2511; 0.2942 0.9901 0.9802; 0.6848 0.9942 0.9885; 0.6260 0.8267 0.2511; 0.8017 0.5061 0.0122"}}, "notes_on_the_results": {"doubts": ["Since the film keeps the shear of its dopants' order, lengths in its plane differ by up to 1.5% in r²SCAN+rVV10 from those of an unsheared film on that electrode, whose permittivity could differ by tens of percent.", "In the LDA a field of 1 MV/cm polarises it over 50% more than its static permittivity would, so it's probably driven into or near another form, and may not come back.", "In r²SCAN+rVV10, PBEsol and the LDA the cell is polar, so its permittivity may be a frozen ferroelectric's, and far from that at room temperature."]}, "run_times": ["a search with the learned potential PET-MAD, 3 runs (12 to 23 atoms): 35 to 105 s each on 16 vCPUs (AMD EPYC, Intel Xeon).", "a search with the learned potential PET-MAD (23 atoms): 110 s on 32 vCPUs (Intel Xeon).", "PBEsol relaxation in VASP, 10 runs (12 to 23 atoms): 138 to 295 s each on 16 vCPUs (AMD EPYC, Intel Xeon).", "PBEsol forces on displaced atoms in VASP, 12 runs (23 atoms): 676 to 1,441 s each on 16 vCPUs (AMD EPYC, Intel Xeon).", "r²SCAN+rVV10 relaxation in VASP, 3 runs (12 to 23 atoms): 582 to 969 s each on 16 vCPUs (AMD EPYC).", "PBEsol permittivity and Born charges by perturbation theory in VASP, 3 runs (23 atoms): 847 to 1,410 s each on 16 vCPUs (AMD EPYC).", "r²SCAN+rVV10 forces on displaced atoms in VASP, 10 runs (23 atoms): 399 to 853 s each on 16 vCPUs (AMD EPYC, Intel Xeon).", "r²SCAN+rVV10 relaxation under constant forces in VASP, 2 runs (23 atoms): 929 to 1,229 s each on 16 vCPUs (AMD EPYC, Intel Xeon).", "r²SCAN+rVV10 levels on a fine mesh in VASP (23 atoms): 460 s on 16 vCPUs (AMD EPYC).", "PBEsol relaxation under constant forces in VASP, 2 runs (23 atoms): 202 to 257 s each on 16 vCPUs (AMD EPYC).", "PBEsol levels on a fine mesh in VASP, 3 runs (23 atoms): 166 to 267 s each on 16 vCPUs (AMD EPYC).", "LDA relaxation in VASP, 3 runs (12 to 23 atoms): 231 to 393 s each on 16 vCPUs (AMD EPYC, Intel Xeon).", "LDA forces on displaced atoms in VASP, 5 runs (23 atoms): 158 to 824 s each on 16 vCPUs (AMD EPYC).", "LDA permittivity and Born charges by perturbation theory in VASP (23 atoms): 771 s on 16 vCPUs (AMD EPYC).", "LDA relaxation under constant forces in VASP, 2 runs (23 atoms): 241 to 656 s each on 16 vCPUs (AMD EPYC).", "LDA levels on a fine mesh in VASP (23 atoms): 147 s on 16 vCPUs (Intel Xeon).", "HSE06 single point in VASP, 2 runs (23 atoms): 455 to 484 s each on 32 vCPUs (AMD EPYC, Intel Xeon).", "dielectric-dependent hybrid single point in VASP (23 atoms): 500 s on 32 vCPUs (AMD EPYC)."]}